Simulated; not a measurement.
{"material": "amorphous Si₉₀Al₁₀ oxide", "nominal_atomic_percent": {"Al": 3.39, "O": 66.1, "Si": 30.51}, "how_its_cells_were_made": "The learned potential PET-MAD-S 1.6 cooled 6 melts of about 100 atoms (starting temperature 3900 to 4500 K) at 85 to 99 K/ps, with its pressure corrected to DFT's, to 45% of their starting temperature, and then to 300 K in a few ps. VASP, in r²SCAN+rVV10 without spin, then relaxed each glass's atoms and volume at 0 K. Springs kept the hot anions from pairing. So fast a quench leaves more disorder than a real glass has, and the composition may really crystallise or unmix.", "cell": "Number 4 of 6. One cell's values scatter about the glass's.", "atoms_in_the_cell": {"Al": 4, "O": 66, "Si": 30}, "structure": {"method": "A learned potential's quench, last relaxed in r²SCAN+rVV10 by our DFT code.", "cubic_cell_side_angstrom": 11.315, "positions_angstrom": {"Al": [[4.0, 3.97, 8.49], [10.07, 3.22, 4.7], [9.93, 4.89, 9.83], [7.57, 8.73, 9.11]], "O": [[8.87, 8.36, 7.66], [0.33, 8.08, 7.73], [8.94, 8.79, 4.79], [8.38, 8.92, 2.09], [5.12, 0.63, 6.04], [2.51, 6.23, 6.28], [3.68, 2.64, 9.56], [4.09, 3.67, 6.82], [8.04, 4.7, 9.8], [8.13, 6.38, 0.63], [1.64, 6.21, 11.15], [10.28, 0.68, 7.8], [8.06, 9.39, 10.63], [4.34, 0.0, 3.63], [7.02, 7.11, 9.55], [3.49, 4.58, 0.77], [5.87, 3.47, 9.02], [1.45, 8.48, 1.3], [10.63, 3.43, 9.33], [3.1, 10.28, 5.73], [10.95, 10.79, 10.02], [6.58, 1.47, 4.03], [10.16, 2.9, 6.36], [10.06, 8.1, 0.32], [1.05, 1.51, 9.21], [1.28, 10.42, 8.05], [2.03, 3.86, 5.21], [10.65, 4.47, 3.83], [9.05, 2.23, 3.81], [9.61, 10.78, 0.9], [2.7, 1.47, 6.47], [1.52, 8.62, 10.02], [1.94, 10.21, 3.31], [1.17, 6.23, 4.08], [5.85, 5.35, 11.22], [7.25, 7.13, 5.9], [4.14, 2.48, 4.47], [5.53, 8.95, 1.51], [3.66, 7.85, 0.06], [10.86, 1.74, 0.04], [2.97, 8.15, 7.92], [10.38, 5.36, 0.08], [3.66, 5.5, 3.96], [1.42, 3.57, 10.91], [5.73, 6.85, 3.06], [4.02, 8.71, 3.74], [10.4, 6.54, 2.36], [4.97, 9.86, 10.38], [5.01, 6.63, 6.93], [5.44, 2.8, 0.26], [3.44, 5.59, 8.71], [8.34, 1.01, 6.03], [5.53, 4.36, 2.4], [10.08, 6.24, 8.82], [6.54, 9.9, 8.35], [3.31, 10.28, 1.04], [6.55, 9.24, 3.9], [5.81, 0.88, 9.68], [1.14, 4.77, 1.95], [0.86, 11.1, 1.1], [7.12, 4.91, 7.29], [9.92, 6.8, 6.19], [8.49, 11.04, 3.68], [8.25, 2.59, 8.14], [4.04, 10.99, 8.17], [6.04, 5.04, 4.94]], "Si": [[5.16, 2.29, 10.06], [3.47, 6.65, 7.5], [5.38, 10.72, 9.09], [7.21, 6.0, 10.67], [7.36, 3.87, 8.49], [5.09, 1.16, 4.49], [0.17, 5.53, 3.01], [10.27, 7.3, 7.71], [5.45, 8.43, 3.04], [1.58, 8.84, 8.42], [8.98, 9.31, 0.61], [0.35, 2.59, 10.21], [3.68, 0.16, 6.68], [10.89, 0.13, 0.2], [8.66, 7.82, 6.01], [2.34, 5.46, 4.88], [6.29, 5.89, 6.29], [5.22, 5.41, 3.59], [3.34, 10.13, 4.13], [5.06, 4.28, 0.86], [0.24, 0.2, 8.7], [8.11, 9.5, 3.57], [2.04, 7.75, 11.28], [3.21, 2.87, 5.76], [8.11, 1.1, 4.41], [1.9, 4.77, 0.54], [9.77, 6.6, 0.87], [9.29, 1.78, 7.12], [1.85, 10.01, 1.7], [4.4, 9.25, 0.41]]}}, "density": {"method": "The volume that VASP's r²SCAN+rVV10 gave after the learned potential's quench.", "known_error": "It was 4% from the measured density (root mean square) in 45 oxide glasses and dense films.", "g_per_cm3": 2.3}, "thermal_conductivity": {"method": "Calculated by the harmonic theory of Allen and Feldman, in r²SCAN+rVV10 without spin, by our plane-wave PAW DFT code. That relaxed the cell's atoms again at its volume, to 0.003 eV/Å, and found its force constants by perturbation theory, at 500 eV and Γ. They were interpolated to 4×4×4 wavevectors, with the long-ranged forces of the Born charges. A mode's diffusivity sums its couplings to the others by the heat flux, and we gave that sum's delta function a Gaussian's standard deviation of 1.5 meV, which is four spacings of the lower half of the modes. The modes have Bose–Einstein statistics, and the structure is frozen at every temperature. Anharmonicity, the long free paths of sound waves, any electrons' heat and a film's interfaces are left out.", "known_error": "It usually reads low, and it failed its check on films. For about 55 bulk oxide glasses at room temperature, it gave a median 0.8 of the measured value, and 0.65 to 1.1 for eight in ten. About a quarter of those were measured as diffusivities, which we multiplied by our own heat capacities. For 19 oxide and nitride films the median was 0.8 too, but that range was 0.5 to 1.6, and it predicted the changes between one laboratory's films no better than assuming none. In–Zn and In–Ga–Zn oxides read 0.45 to 0.75, and no oxide of Hf or Zr could be checked. Other temperatures are nearly unchecked, and the cold values can be much lower still, as Si₃N₄'s was at 100 K.", "at_300_k_w_per_m_k": 0.904, "along_x_y_and_z_at_300_k_w_per_m_k": [0.813, 0.979, 0.921], "by_temperature_w_per_m_k": {"100 K": 0.446, "150 K": 0.62, "200 K": 0.743, "250 K": 0.834, "300 K": 0.904, "400 K": 1.0, "500 K": 1.06, "600 K": 1.1}}, "dielectric_response": {"method": "Perturbation theory in r²SCAN+rVV10 by our DFT code, on a shifted 2×2×2 mesh, with the ions' part from the harmonic modes at Γ. One soft mode can dominate that part in a cell.", "known_error": "These weren't themselves checked against measurements. In 356 oxide cells both constants were a median 2% above those of a method in VASP, whose static constant erred by about 25% against measured oxides. That one was 1.6 to 1.8 times too high for five of nine films with much La or Zr, and only 0.4 to 0.6 of the four highest measured constants, those of Nb₂O₅, SrTa₂O₆, LaLuO₃ and a bismuth borate.", "electronic_dielectric_constant": 2.2, "static_dielectric_constant": 4.03, "mean_born_charges_e": {"Al": 2.54, "O": -1.6, "Si": 3.18}}, "run_times": ["r²SCAN+rVV10 relaxation, perturbation theory with a field and Allen–Feldman sums in our DFT code (100 atoms): 482 s on 16 vCPUs (AMD EPYC)."]}